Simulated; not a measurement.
{"formula": "Sr2CoF6", "space_group": "P2_1/c", "property": "magnetic ordering temperature, exchange couplings and magnons", "method": {"name": "r²SCAN+U (U = 2.3 eV on Co) fit to collinear orders' energies, with a classical Monte Carlo", "program": "The DFT code and UppASD 6.0.2", "known_error": "On oxides and fluorides with a U it was mostly too low, and came within a quarter of the measured ordering temperature for 7 of 9 in our first test but only 1 of 11 in a second, where it gave 0.1 to 2 times the measured one, and it was far too high for a ferromagnetic iodide."}, "notes": ["These values belong to the calculated collinear order, which may well not be the real one, and another order would have others.", "The couplings are from the energies of collinear orders, with the relaxed crystal held. 18 runs were made, in cells of up to 36 atoms. The k-meshes have 18 to 36 points.", "The model leaves out anisotropy, which can hold a collinear order against a small gain.", "The Curie–Weiss temperature is much rougher than an ordering temperature, and can have the wrong sign where couplings compete.", "A coupling's neighbours are the number of such pairs that an atom of its first site has, on average.", "With the same couplings, quantum spins S would have mean-field and Curie–Weiss temperatures (S + 1)/S times as large as these classical ones.", "With a U the couplings and magnons may still be too strong. Classical spins order too low, which can hide that in the temperature.", "The remaining notes are on the crystal's structure and ground state.", "In our tests on five chlorides and bromides, the gap in r²SCAN with a U was up to 1.5 eV too narrow. We have tested no fluoride, whose gap may be several eV too narrow.", "r²SCAN+U can choose the wrong magnetic order, or give one to a crystal that really has none."], "caution": "Some of these results are doubtful; see the notes after them.", "structure": {"cell": {"a": 5.308, "b": 6.546, "c": 8.975, "beta": 121.91}, "sites": [["Sr", "4e", 0.2831, 0.1047, 0.7388], ["Co", "2a", 0, 0, 0], ["F", "4e", 0.1348, 0.0434, 0.251], ["F", "4e", 0.1964, 0.7148, 0.0627], ["F", "4e", 0.372, 0.1499, 0.0513]], "relaxed_in": "r²SCAN+U (U = 2.3 eV on Co)", "starting_structure": "a calculated one from the Alexandria database"}, "values": {"curie_temperature_K": null, "mean_field_temperature_K": null, "curie_weiss_temperature_K": -0.047, "model_keeps_the_order": false, "magnon_bandwidth_meV": null, "mean_spins_with_what_they_induce_μB": {"Co": 3.0}, "chief_couplings": [{"pair": "Co–Co", "distance_Å": 5.31, "neighbours": 2, "J_meV": 0.02}, {"pair": "Co–Co", "distance_Å": 5.55, "neighbours": 4, "J_meV": -0.01}, {"pair": "Co–Co", "distance_Å": 5.82, "neighbours": 4, "J_meV": 0.0}, {"pair": "Co–Co", "distance_Å": 6.55, "neighbours": 2, "J_meV": 0.0}, {"pair": "Co–Co", "distance_Å": 7.64, "neighbours": 2, "J_meV": 0.0}]}, "ground_state": {"method": "r²SCAN+U", "program": "dft", "energy_above_hull_meV_per_atom": 54, "magnetic_order": "ferromagnetic", "kind_of_order_is_decided_in_this_method": false}, "notes_on_the_results": {"notes": ["They are fitted to E = −Σ J e·e over pairs of unit vectors, so a positive J favours parallel spins. There are 7 couplings, out to 9.0 Å, which take in those of longer bonds. Of the couplings, 2 are too small to tell from none, and taken as none. The fit has no separate term for one bond within that reach. The fit misses the energies by 0.00 meV per spin, where those energies span 0.09 meV per spin. One of the orders lies 0.06 meV per spin below the calculated order.", "All of one atom's couplings add up to: Co −0.01 meV.", "Cooled in UppASD, the model ends in another collinear order, 0.07 meV per spin below this order. In that state the Co–Co pairs at 5.55 Å that are parallel in this order have a mean cosine of −1.00, and the Co–Co pairs at 5.82 Å that are parallel in this order have a mean cosine of −1.00.", "In a classical Monte Carlo (UppASD) the cooled state orders at 0.35 K, against 0.46 K in mean field. Since that state isn't the collinear order that was calculated, neither of its temperatures is given as a value.", "The remaining notes are on the crystal's structure and ground state.", "The magnetic order is undecided, since the lowest states are too close to rank with confidence."]}, "run_times": {"this_property": ["r²SCAN+U single point, 17 runs (spin-polarised): from 11 s (18 atoms, 36 k-points) to 39 s (36 atoms, 24 k-points) on 16 vCPUs (AMD EPYC), summing to 5.8 min.", "r²SCAN+U single point (18 atoms, 36 k-points, spin-polarised): 21 s on 4 vCPUs (AMD EPYC).", "UppASD, classical Heisenberg Monte Carlo temperature scan with the model's ground state (2 spins and 14 couplings per cell, supercells of some thousands of spins): 22 s on 16 vCPUs (Intel Xeon).", "Together these used 1.7 vCPU-hours."]}}